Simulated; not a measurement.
{"material": "amorphous SiO₂/largely crystalline HfO₂ with an oxide layer of 50% Be and 50% V", "family": "dipole layers between amorphous silica and largely crystalline hafnia", "design": {"dopant": "V", "codopant": "Be", "share": 50}, "added_cations_1e14_per_cm2": {"Be": 3.63, "V": 3.63}, "method": "Learned potentials made this structure. NEP89 quenched the two films, and PET-MAD relaxed them, and then, with every mass set to 25 u, melted the middle of the stack at 5000 K, held it at 3200 K for 4.5 ps, cooled it to 1400 K in 9 ps and then to 100 K, and relaxed it. r²SCAN at 500 eV (PAW, Γ point, dipole correction) then relaxed it for up to 12 steps, towards 0.12 eV/Å. Atoms tagged 0 stayed where the potentials put them, and those tagged 2 moved as one body. The undoped stacks' and crystalline oxides' values were calculated beforehand in the DFT code, with the same PAW files. A threshold shift is the vacuum step of a blank, which is the same stack with a layer of HfO₂, less this stack's.", "check_against_measurements": "This method missed its check: for six elements, differences between mean shifts were 0.32 V off, where 0.25 was allowed and predicting no change gives 0.44. That supports a large change's direction, and not its size. The other quantities are unchecked. No measured shift was compared for Be. No measured shift was compared for V.", "limits": "There is no silicon channel, gate metal or fixed charge, and the layer was put at the interface by hand. The potentials have no explicit long-range electrostatics. PET-MAD's energies favour large dipoles more than r²SCAN's do, so it probably exaggerates differences between layers. The slab's free faces can set its gap. The melt's height is fixed by an assumed volume for each oxide, which the added thickness mostly repeats.", "note": "This is one small glass. Its step scatters from glass to glass by 0.6 to 1.2 V, depending on the layer, so only the mean of many is a prediction. A state's shares are as the DFT code divides it among the atoms, and another division would give other shares.", "zero_of_the_shifts": "The blank only adds HfO₂ to HfO₂, which should shift nothing, yet its vacuum step lies 0.26 ± 0.05 V from that of the stack with no layer, for an unknown cause. So the zero of these shifts is unsure by about that much, and those from the blank were mostly more negative than the measured ones.", "threshold_shift_of_all_cells_V": {"mean": 0.004, "standard_error": 0.084, "cells": 123, "mean_from_the_stack_with_no_layer": 0.261}, "r2SCAN": {"vacuum_step_hafnia_less_silica_eV": -2.032, "slab_gap_eV": 1.526, "highest_filled_state_shares": {"O": 0.94, "Si": 0.04, "Hf": 0.0, "V": 0.0, "Be": 0.02}, "lowest_empty_state_shares": {"O": 0.23, "Si": 0.0, "Hf": 0.03, "V": 0.74, "Be": 0.0}, "threshold_shift_V": 0.614, "largest_force_left_eV_per_angstrom": 0.116, "dopants": {"Be": {"effective_coordination_number": 3.14, "oxygen_bond_angstrom": 1.557, "share_of_its_oxygens_on_Si": 0.44, "share_of_its_oxygens_on_Hf": 0.22}, "V": {"effective_coordination_number": 4.03, "oxygen_bond_angstrom": 1.727, "share_of_its_oxygens_on_Si": 0.29, "share_of_its_oxygens_on_Hf": 0.59}}, "Si_O_Si_bridges": 42, "oxygens_on_one_Si": 12, "O_O_bonds": 0}, "structure_from_the_learned_potentials": {"cell_angstrom": [10.5, 10.5, 29.0], "elements": "O O O O O O Si O O O O O Si Si O O Si O O Si O O Si Si O O O Si O Si Si O O O O O Si O O O Si O O Si Si Si O Si Si Si Si Si O O Si Si O O O O O Si O O Si O O O O O O O Hf O Hf Hf O Hf Hf Hf O Hf O O O O O O O Hf Hf O Hf Hf O O O O Hf O O O Hf O O O O Hf O O O O O Hf O O O Hf Hf Hf O Hf O O O Hf Hf O O O O O O O O O O Hf Hf O O O Hf O O V Be Be O O V O Be O O O O V O O Be O O O O V", "tags": "1101110100001111010000111111010101100110101000101111100111111001100000012111212122221221212121112122112121121112211121111222212211221222212111221111111111111111111111", "positions_angstrom": [[9.175, 1.952, 11.961], [2.993, 10.188, 18.197], [5.738, 10.232, 6.395], [6.67, 8.49, 13.393], [4.16, 5.57, 11.027], [4.158, 0.867, 10.922], [6.43, 6.566, 7.623], [1.495, 5.009, 12.379], [1.25, 0.537, 7.508], [0.655, 1.933, 5.388], [3.642, 8.702, 6.833], [6.142, 5.999, 9.145], [6.676, 3.576, 12.586], [4.983, 6.661, 10.145], [10.071, 1.276, 9.17], [6.407, 10.232, 11.467], [0.728, 7.141, 8.024], [2.23, 1.822, 9.552], [9.621, 7.134, 5.478], [8.644, 1.46, 8.362], [10.139, 5.967, 7.782], [3.02, 0.403, 5.715], [4.259, 5.249, 12.613], [1.192, 8.72, 10.686], [3.395, 7.068, 18.356], [10.158, 3.869, 10.563], [9.261, 7.868, 13.204], [10.036, 2.672, 13.151], [0.461, 9.756, 5.282], [6.589, 8.643, 11.757], [0.999, 1.764, 8.545], [5.813, 4.909, 12.859], [2.16, 6.698, 7.372], [1.036, 7.549, 9.574], [7.149, 9.645, 17.911], [4.944, 6.432, 6.909], [1.363, 0.512, 5.892], [7.962, 2.461, 9.435], [10.258, 9.413, 11.192], [7.773, 0.113, 8.136], [3.218, 0.521, 9.684], [8.379, 9.39, 5.966], [6.857, 4.702, 18.302], [7.14, 9.61, 7.023], [4.124, 10.233, 6.772], [3.674, 7.267, 7.544], [4.742, 0.114, 13.439], [10.28, 2.947, 6.372], [10.47, 4.972, 11.78], [10.468, 8.891, 12.767], [4.151, 0.02, 14.954], [8.778, 3.004, 10.737], [1.154, 2.499, 13.004], [0.056, 8.493, 7.429], [9.87, 8.713, 5.976], [5.296, 0.745, 12.048], [9.896, 6.32, 11.269], [2.293, 9.743, 10.077], [3.596, 3.786, 12.944], [1.451, 8.273, 12.297], [7.802, 7.98, 11.003], [9.252, 5.818, 6.425], [8.962, 2.128, 6.91], [5.303, 7.815, 11.223], [2.035, 3.817, 13.389], [9.746, 4.379, 5.782], [3.961, 7.389, 9.139], [6.796, 8.162, 7.686], [7.65, 5.815, 6.831], [4.055, 0.388, 8.266], [0.745, 3.134, 7.688], [0.156, 9.674, 18.226], [5.211, 6.654, 22.187], [4.08, 2.128, 17.736], [5.388, 0.52, 18.057], [8.778, 5.524, 18.207], [5.21, 2.77, 23.661], [6.989, 8.313, 19.59], [3.46, 4.066, 23.291], [3.753, 3.27, 16.002], [1.711, 2.77, 23.663], [6.962, 9.317, 23.288], [10.461, 0.287, 21.902], [6.96, 2.816, 21.706], [8.717, 9.454, 19.859], [5.213, 8.022, 23.658], [5.21, 10.462, 23.713], [0.16, 1.544, 18.318], [3.459, 2.815, 21.706], [1.673, 5.788, 18.212], [3.461, 9.316, 23.288], [8.781, 4.161, 19.732], [6.958, 4.066, 23.29], [0.058, 3.128, 19.568], [5.211, 1.697, 20.005], [1.89, 1.601, 20.005], [3.461, 0.288, 21.899], [7.052, 1.706, 18.119], [8.709, 6.652, 22.189], [10.464, 8.067, 21.702], [1.623, 9.495, 20.151], [8.658, 6.896, 19.99], [10.461, 9.314, 23.29], [9.163, 0.301, 16.443], [3.462, 5.539, 21.901], [1.562, 6.918, 20.013], [5.054, 4.314, 19.771], [1.71, 6.652, 22.186], [2.162, 3.978, 15.008], [8.385, 4.66, 16.335], [5.891, 2.219, 12.283], [8.711, 8.021, 23.659], [8.71, 10.463, 23.718], [6.914, 3.133, 19.608], [5.513, 4.259, 15.838], [5.195, 9.501, 19.469], [10.462, 2.814, 21.709], [8.797, 0.445, 18.451], [10.374, 8.168, 19.618], [3.56, 3.088, 19.51], [8.718, 1.704, 20.067], [5.212, 1.403, 22.188], [3.462, 8.065, 21.704], [1.71, 5.212, 23.714], [5.21, 5.212, 23.715], [5.159, 5.828, 18.192], [1.71, 1.402, 22.19], [8.712, 2.771, 23.663], [0.062, 4.455, 17.979], [7.424, 3.382, 14.035], [8.707, 5.212, 23.717], [6.959, 5.538, 21.901], [1.833, 4.211, 19.698], [6.964, 8.067, 21.703], [1.71, 8.02, 23.657], [6.963, 0.29, 21.9], [1.712, 10.462, 23.716], [3.455, 8.478, 19.667], [10.46, 4.066, 23.292], [10.379, 6.937, 18.014], [5.328, 6.985, 19.97], [7.07, 7.159, 17.853], [8.713, 1.404, 22.191], [10.458, 5.538, 21.903], [9.686, 2.092, 14.621], [9.194, 0.45, 14.808], [8.91, 7.317, 11.703], [6.894, 9.51, 14.575], [7.645, 0.333, 14.201], [5.357, 10.394, 16.073], [1.493, 0.19, 18.855], [10.45, 10.017, 13.941], [7.269, 8.418, 16.898], [4.801, 6.895, 16.246], [7.642, 3.975, 11.375], [3.768, 6.367, 13.706], [3.415, 4.575, 17.683], [3.496, 7.263, 15.258], [3.371, 9.061, 15.058], [7.733, 8.56, 15.502], [7.886, 7.667, 14.18], [7.401, 6.162, 14.499], [2.188, 6.664, 16.097], [3.434, 1.438, 15.237], [9.745, 4.271, 13.103], [7.169, 4.681, 15.182]]}, "structure_after_r2SCAN": {"cell_angstrom": [10.5, 10.5, 29.0], "elements": "O O O O O O Si O O O O O Si Si O O Si O O Si O O Si Si O O O Si O Si Si O O O O O Si O O O Si O O Si Si Si O Si Si Si Si Si O O Si Si O O O O O Si O O Si O O O O O O O Hf O Hf Hf O Hf Hf Hf O Hf O O O O O O O Hf Hf O Hf Hf O O O O Hf O O O Hf O O O O Hf O O O O O Hf O O O Hf Hf Hf O Hf O O O Hf Hf O O O O O O O O O O Hf Hf O O O Hf O O V Be Be O O V O Be O O O O V O O Be O O O O V", "tags": "1101110100001111010000111111010101100110101000101111100111111001100000012111212122221221212121112122112121121112211121111222212211221222212111221111111111111111111111", "positions_angstrom": [[9.322, 1.894, 11.887], [3.212, 10.118, 18.032], [5.738, 10.232, 6.395], [6.839, 8.422, 13.247], [4.211, 5.518, 10.992], [4.243, 0.86, 10.894], [6.43, 6.566, 7.623], [1.674, 4.92, 12.289], [1.25, 0.537, 7.508], [0.655, 1.933, 5.388], [3.642, 8.702, 6.833], [6.142, 5.999, 9.145], [6.836, 3.532, 12.484], [4.99, 6.645, 10.121], [10.072, 1.279, 9.175], [6.536, 10.169, 11.304], [0.728, 7.141, 8.024], [2.228, 1.801, 9.565], [9.621, 7.134, 5.478], [8.644, 1.46, 8.362], [10.139, 5.967, 7.782], [3.02, 0.403, 5.715], [4.396, 5.18, 12.557], [1.296, 8.689, 10.659], [3.65, 6.992, 18.221], [10.326, 3.788, 10.49], [9.392, 7.771, 13.107], [10.222, 2.592, 13.054], [0.461, 9.756, 5.282], [6.722, 8.58, 11.618], [0.999, 1.764, 8.545], [5.956, 4.851, 12.761], [2.16, 6.698, 7.372], [1.081, 7.539, 9.555], [7.365, 9.595, 17.77], [4.944, 6.432, 6.909], [1.363, 0.512, 5.892], [7.987, 2.473, 9.429], [10.372, 9.376, 11.183], [7.773, 0.113, 8.136], [3.254, 0.53, 9.685], [8.379, 9.39, 5.966], [7.11, 4.668, 18.175], [7.14, 9.61, 7.023], [4.124, 10.233, 6.772], [3.674, 7.267, 7.544], [4.994, 0.072, 13.348], [10.28, 2.947, 6.372], [10.641, 4.897, 11.698], [10.606, 8.791, 12.723], [4.344, -0.014, 14.834], [8.925, 2.959, 10.674], [1.338, 2.41, 12.908], [0.056, 8.493, 7.429], [9.87, 8.713, 5.976], [5.463, 0.702, 11.924], [10.042, 6.235, 11.198], [2.382, 9.724, 10.078], [3.767, 3.718, 12.964], [1.578, 8.182, 12.242], [7.924, 7.886, 10.873], [9.252, 5.818, 6.425], [8.962, 2.128, 6.91], [5.383, 7.782, 11.182], [2.178, 3.743, 13.331], [9.746, 4.379, 5.782], [3.961, 7.389, 9.139], [6.796, 8.162, 7.686], [7.65, 5.815, 6.831], [4.055, 0.388, 8.266], [0.745, 3.134, 7.688], [0.4, 9.613, 18.052], [5.454, 6.613, 22.015], [4.293, 2.079, 17.571], [5.615, 0.485, 17.924], [9.031, 5.462, 18.041], [5.454, 2.729, 23.488], [7.212, 8.248, 19.42], [3.704, 4.025, 23.118], [3.935, 3.225, 15.843], [1.954, 2.729, 23.491], [7.205, 9.276, 23.116], [10.704, 0.246, 21.73], [7.204, 2.775, 21.534], [8.951, 9.4, 19.705], [5.456, 7.981, 23.486], [5.454, 10.421, 23.54], [0.401, 1.48, 18.146], [3.702, 2.774, 21.533], [1.905, 5.743, 18.038], [3.704, 9.275, 23.116], [9.035, 4.11, 19.568], [7.202, 4.025, 23.118], [0.306, 3.073, 19.389], [5.444, 1.655, 19.846], [2.119, 1.547, 19.837], [3.704, 0.247, 21.726], [7.289, 1.665, 17.972], [8.952, 6.611, 22.016], [10.708, 8.026, 21.53], [1.849, 9.456, 20.003], [8.894, 6.846, 19.824], [10.704, 9.273, 23.117], [9.322, 0.216, 16.321], [3.705, 5.498, 21.729], [1.805, 6.886, 19.84], [5.281, 4.263, 19.592], [1.954, 6.611, 22.014], [2.272, 3.91, 14.952], [8.621, 4.575, 16.197], [6.078, 2.177, 12.12], [8.954, 7.98, 23.487], [8.954, 10.422, 23.545], [7.158, 3.094, 19.444], [5.718, 4.241, 15.778], [5.42, 9.45, 19.324], [10.705, 2.773, 21.536], [9.02, 0.388, 18.312], [10.6, 8.116, 19.445], [3.785, 3.045, 19.339], [8.963, 1.666, 19.908], [5.455, 1.362, 22.016], [3.705, 8.024, 21.531], [1.954, 5.171, 23.541], [5.454, 5.171, 23.543], [5.391, 5.756, 18.01], [1.954, 1.361, 22.018], [8.955, 2.73, 23.491], [0.307, 4.394, 17.812], [7.564, 3.301, 13.942], [8.95, 5.171, 23.544], [7.203, 5.497, 21.728], [2.067, 4.166, 19.544], [7.208, 8.026, 21.53], [1.954, 7.98, 23.485], [7.206, 0.249, 21.728], [1.955, 10.42, 23.544], [3.682, 8.427, 19.499], [10.703, 4.025, 23.12], [10.607, 6.888, 17.849], [5.578, 6.928, 19.811], [7.287, 7.111, 17.675], [8.956, 1.362, 22.019], [10.702, 5.497, 21.73], [9.878, 2.008, 14.524], [9.368, 0.374, 14.69], [9.038, 7.236, 11.587], [7.11, 9.447, 14.379], [7.839, 0.278, 14.03], [5.518, 10.368, 15.979], [1.72, 0.128, 18.695], [10.63, 9.904, 13.905], [7.464, 8.38, 16.742], [5.006, 6.885, 16.096], [7.858, 3.986, 11.35], [3.916, 6.316, 13.628], [3.626, 4.516, 17.521], [3.686, 7.247, 15.139], [3.554, 9.032, 14.923], [7.908, 8.515, 15.344], [8.041, 7.585, 14.049], [7.569, 6.085, 14.385], [2.39, 6.638, 15.998], [3.611, 1.402, 15.078], [9.951, 4.192, 13.041], [7.366, 4.609, 15.086]]}, "run_times": ["melt and quench of 2 cells with the learned potential PET-MAD, 64 runs (166 atoms): 1,975 to 5,824 s each on 4 vCPUs (AMD EPYC, Intel Xeon).", "r²SCAN relaxation, 127 runs (166 atoms): 112 to 1,187 s each on 16 vCPUs (AMD EPYC, Intel Xeon).", "HSE06 single point, 4 runs (166 atoms): 580 to 856 s each on 16 vCPUs (AMD EPYC, Intel Xeon)."]}